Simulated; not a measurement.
{"formula": "CsRb2Np3O12", "space_group": "R-3m", "property": "band gap", "method": {"name": "HSE06, without phonons or spin–orbit coupling, but for the values that name the coupling", "program": "dft", "known_error": "In our three tests on gaps that end in an empty f level, HSE06 without spin–orbit coupling lay 0 to 1.1 eV above the measured optical gap."}, "notes": ["The change that spin–orbit coupling makes to the gap is from HSE06 made self-consistent with it.", "Coordinates of k are in the reciprocal axes of the conventional cell."], "values": {"band_gap_eV": 2.81, "gap_type": "direct", "valence_top_at": "zone-boundary point k = (0, 0, 1.5)", "conduction_bottom_at": "zone-boundary point k = (0, 0, 1.5)", "least_direct_gap_eV": 2.81, "band_gap_with_spin_orbit_eV": 2.34, "least_direct_gap_with_spin_orbit_eV": 2.34}, "structure": {"cell": {"a": 7.967, "c": 18.624}, "sites": [["Cs", "3a", 0, 0, 0], ["Rb", "6c", 0, 0, 0.3891], ["Np", "9d", 0.5, 0, 0.5], ["O", "18h", 0.1287, 0.8713, 0.1446], ["O", "18h", 0.1319, 0.8681, 0.7397]], "relaxed_in": "r²SCAN", "starting_structure": "a calculated one from the Alexandria database"}, "ground_state": {"method": "r²SCAN", "program": "dft", "energy_above_hull_meV_per_atom": 53, "band_gap_eV": 1.23, "band_gap_with_spin_orbit_eV": 0.81, "magnetic_order": "none"}, "notes_on_the_results": {"notes": ["The conduction bands are as low at Γ, to within 0.01 eV."]}, "run_times": {"this_property": ["HSE06 single point with band energies, 2 runs (18 atoms): 36 s (16 k-points, bands at 1 k-point) and 2.4 min (50 k-points, bands at 2 k-points) on 16 vCPUs (Intel Xeon).", "HSE06+SOC single point with band energies (18 atoms, 16 k-points, bands at 1 k-point): 3.9 min on 32 vCPUs (Intel Xeon).", "Together these used 2.8 vCPU-hours."]}}